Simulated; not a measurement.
{"material": "A free film of monoclinic (P2₁/c) Hf0.5Zr0.5O2 with (111) faces, 5 layers of cations thick, at +1.5% biaxial strain, bare", "series": ["A free film of monoclinic (P2₁/c) Hf0.5Zr0.5O2 with (111) faces, 5 layers of cations thick, bare. What changes is the strain.", "A free film of a compound in the phase monoclinic (P2₁/c) with (111) faces, 5 layers of cations thick, at +1.5% biaxial strain, bare. What changes is the compound.", "A free film of Hf0.5Zr0.5O2 with faces that come from the fluorite cube's {111}, 5 layers of cations thick, at +1.5% biaxial strain, bare. What changes is the phase and its face."], "method": "Plane-wave PAW DFT in VASP 6.6.1, with static nuclei and a 600 eV cutoff, on a neutral periodic film of Zr10Hf10O40 with 14 Å of vacuum and a dipole correction. It was cut from the crystal's r²SCAN+rVV10 structure (indexed on a cell of 5.107, 5.209 and 5.268 Å at 90.0°, 99.2° and 90.0°), with a face of 7.404 × 7.520 Å at 115.0°. Hf and Zr fill alternate planes, which cross the film. Energies are on a 1×2 k-mesh that is shifted off Γ. Levels are on a 2×2 one with Γ, which can miss a band's edge, and so are HSE06's energies, as differences from r²SCAN+rVV10's. One-shot HSE06 is HSE06's energy and levels on r²SCAN+rVV10's orbitals, without self-consistency. There is no vibrational energy, substrate or electrode. The learned potential PET-MAD, with an electrostatic term of ours, relaxed 564 arrangements of a face on 1 cut between the layers of cations, with the inside held, and then 18 whole films. It also relaxed 3 starts made from the forms that like films take at another thickness or strain, in a smaller cell or in a like compound, or from its own with Hf and Zr exchanged. With steps from PET-MAD, r²SCAN+rVV10 relaxed 1 structure. No larger cell was searched, and no other phase unless this film or a like one fell into it. Every atom was free, with no symmetry. The other functionals' values are single points on that structure and on its crystal's. By our own marks, a film keeps its phase if at most a twentieth of its middle layers' bonds break, as few are new, and as vectors they lie within 0.42 Å of the crystal's on average. A bond that moves by over 1.2 Å counts as broken.", "known_errors": ["r²SCAN+rVV10's bare surface energies, as means over Wulff shapes, against 17 measured on oxides, nearly all by calorimetry on powders: 28% off on average (our mark is 25%), and 7 are too large in size; the changes between them are 79% off (mark 50%), and 37 of 49 go the right way. This missed our marks. The measurements disagree too: monoclinic ZrO2 has 3.45 J/m² by its heat of solution (Radha et al., 2009), and 1.93 by that of adsorbing water (Drazin and Castro, 2015).", "r²SCAN+rVV10's shifts of the outer atoms, against 18 from diffraction on TiO2, Al2O3, MgO and ZnO: 64% off on average (our mark is 40%), and 12 are too large in size; 16 of 18 have the right sign. This missed our marks.", "The crystals' ionisation energies in HSE06, one-shot or self-consistent, against 9 from photoemission on oxides and GaN: 7% off on average (our mark is 10%), and 3 are too large in size; the changes between them are 71% off (mark 50%), and 24 of 27 go the right way. This missed our marks.", "A search with twice the effort, from another seed, found a lower form, by over 0.02 J/m², in 0 of 40 bare films that keep their phase. The largest gain was 0.00 J/m², or 0% of their mean surface energy.", "The records give the forms so found, but a film with no such start may have missed as much.", "In PBEsol, Quantum ESPRESSO's energies for each area differ from VASP's by 1.1% on average, in 82 of our bare films.", "On average over the 306 of our bare Hf0.5Zr0.5O2 films that had both, one-shot HSE06 differs from self-consistent HSE06 by 0.2% in the energy for each area, +0.05 eV (+0.6%) in the ionisation energy and +0.13 eV (+2.4%) in the gap."], "thickness_at_the_crystal's_density_nm": 1.4, "r²SCAN+rVV10_phase": "Of the 56 bonds that its middle has as cut, it has broken 0, and it has made 0 new. As vectors they lie 0.04 Å from the crystal's. The coordination there is 6.7. So it keeps its phase.", "energies": {"about": "The film's energy over that of its crystal under the same strain, for the area of its two faces, so it's their mean.", "surface_energy_J_per_m2": {"r²SCAN+rVV10": 1.691, "r²SCAN": 1.466, "PBEsol": 1.393, "LDA": 1.627, "one-shot HSE06": 1.356, "spread_as_percent_of_the_main_value": 20}, "the_compound's_usual_phase": "monoclinic (P2₁/c)", "the_film's_energy_over_that_phase's_crystal_meV_per_cation": {"r²SCAN+rVV10": 548.2, "r²SCAN": 471.0, "PBEsol": 453.4, "LDA": 543.2, "one-shot HSE06": 439.3}, "its_own_crystal's_part_of_that_meV_per_cation": {"r²SCAN+rVV10": 15.5, "r²SCAN": 9.1, "PBEsol": 14.7, "LDA": 30.6, "one-shot HSE06": 12.1}}, "r²SCAN+rVV10_stress": {"about": "The film's stress beyond its crystal's, as the mean of its two faces. It's positive where a face would shrink, and x is along the cell's first axis.", "surface_stress_N_per_m": {"xx": 4.24, "yy": 2.15, "xy": -1.07}, "the_crystal's_own_GPa": {"xx": 5.65, "yy": 3.81, "xy": -0.71}}, "levels_eV": {"the_top's_vacuum_over_the_bottom's": {"r²SCAN+rVV10": 0.0, "r²SCAN": 0.0, "PBEsol": 0.01, "LDA": 0.0}, "about_the_edges": "Against the vacuum beside each face. The film's own edges are its last filled and first empty levels, wherever in the film they lie. The crystal's edges are those of the bulk, placed by the mean potential at the middle layers' cations, so they leave out surface states and confinement.", "the_film's_own_edges": {"r²SCAN+rVV10": {"top": {"ionisation_energy": 7.03, "electron_affinity": 2.8}, "bottom": {"ionisation_energy": 7.03, "electron_affinity": 2.8}, "gap": 4.23}, "one-shot HSE06": {"top": {"ionisation_energy": 7.78, "electron_affinity": 2.35}, "bottom": {"ionisation_energy": 7.78, "electron_affinity": 2.35}, "gap": 5.43}}, "the_crystal's_edges": {"r²SCAN+rVV10": {"top": {"ionisation_energy": 7.15, "electron_affinity": 2.97}, "bottom": {"ionisation_energy": 7.14, "electron_affinity": 2.97}, "gap": 4.18}, "one-shot HSE06": {"top": {"ionisation_energy": 7.87, "electron_affinity": 2.52}, "bottom": {"ionisation_energy": 7.87, "electron_affinity": 2.52}, "gap": 5.35}}}, "r²SCAN+rVV10_structure": {"about": "Coordinations are Hoppe's effective ones, with their weighted bond lengths. An anion's charge is Bader's, with its hydrogens'. A face's anions are those down to 1.2 Å under its outer layer of cations.", "space_group_within_0.05_A": "P1", "its_cut_leaves_two_like_faces": true, "the_crystal": {"coordination": 6.7, "bond_A": 2.142, "bader_charge_e": 2.67, "anions": ["4 O on 3 cations at 2.09 Å, -1.31 e", "4 O on 4 cations at 2.21 Å, -1.36 e"]}, "layers_of_cations_from_the_top": {"coordination": [5.5, 6.7, 6.7, 6.7, 5.4], "bond_A": [2.114, 2.139, 2.14, 2.14, 2.109], "bader_charge_e": [2.63, 2.67, 2.66, 2.66, 2.62]}, "spacings_between_them_A": [2.779, 2.794, 2.794, 2.78], "their_changes_from_the_crystal's_percent": [-0.4, 0.1, 0.1, -0.4], "each_face's_anions_and_any_foreign_ones_inside": {"top": ["2 O on 2 cations at 2.00 Å, -1.26 e", "4 O on 3 cations at 2.16 Å, -1.33 e", "2 O on 4 cations at 2.22 Å, -1.35 e"], "bottom": ["2 O on 2 cations at 2.01 Å, -1.26 e", "4 O on 3 cations at 2.16 Å, -1.33 e", "2 O on 4 cations at 2.22 Å, -1.34 e"]}, "cell_A": [[7.404, 0.0, 0.0], [-3.177, 6.816, 0.0], [0.0, 0.0, 27.3]], "fractional_positions": {"O": "0.3577 0.2437 0.7440; 0.0027 0.3462 0.7348; 0.5538 0.9736 0.7315; 0.9825 0.8465 0.7255; 0.2044 0.6737 0.6864; 0.6075 0.5407 0.6850; 0.1391 0.1614 0.6679; 0.7798 0.2629 0.6628; 0.7336 0.9090 0.6434; 0.3701 0.0057 0.6367; 0.9185 0.6399 0.6277; 0.3262 0.4980 0.6220; 0.5542 0.3313 0.5835; 0.9598 0.1795 0.5764; 0.5037 0.8206 0.5702; 0.1553 0.9188 0.5610; 0.0847 0.5599 0.5431; 0.7315 0.6636 0.5354; 0.2784 0.3082 0.5234; 0.6830 0.1614 0.5188; 0.9169 0.9889 0.4818; 0.3212 0.8369 0.4764; 0.8668 0.4808 0.4662; 0.5190 0.5841 0.4580; 0.4483 0.2251 0.4402; 0.0934 0.3231 0.4314; 0.6395 0.9648 0.4232; 0.0455 0.8187 0.4173; 0.2735 0.6520 0.3793; 0.6811 0.5039 0.3725; 0.2282 0.1380 0.3647; 0.8718 0.2356 0.3569; 0.8228 0.8803 0.3382; 0.4589 0.9828 0.3335; 0.3941 0.4771 0.3150; 0.9949 0.6075 0.3147; 0.6177 0.3071 0.2753; 0.0453 0.1693 0.2678; 0.5958 0.7944 0.2667; 0.2506 0.9017 0.2560", "Hf": "0.2932 0.9908 0.7101; 0.8289 0.0567 0.7074; 0.6413 0.6416 0.6112; 0.2119 0.7136 0.6061; 0.0023 0.3028 0.5060; 0.5691 0.3769 0.5035; 0.3654 0.9634 0.4063; 0.9270 0.0299 0.4015; 0.7096 0.6025 0.3027; 0.3094 0.7199 0.3005", "Zr": "0.2924 0.4247 0.7021; 0.8893 0.5434 0.6989; 0.6729 0.1166 0.5993; 0.2332 0.1829 0.5946; 0.0307 0.7698 0.4976; 0.5966 0.8429 0.4948; 0.3868 0.4305 0.3950; 0.9575 0.5034 0.3897; 0.7729 0.0870 0.2924; 0.3077 0.1507 0.2896"}}, "run_times": ["a crystal's r²SCAN+rVV10 relaxation in VASP, with steps from PET-MAD (12 atoms): 255 s on 16 vCPUs (AMD EPYC).", "a crystal's r²SCAN+rVV10 relaxation in VASP, with steps from PET-MAD (12 atoms): 1,000 s on 8 vCPUs (AMD EPYC).", "a search of the faces with the learned potential PET-MAD, 2 runs (60 atoms): 312 to 692 s each on 16 vCPUs (AMD EPYC).", "a film's r²SCAN+rVV10 relaxation in VASP, with steps from PET-MAD (60 atoms): 711 s on 16 vCPUs (Intel Xeon).", "relaxations with the learned potential PET-MAD (60 atoms): 35 s on 8 vCPUs (AMD EPYC).", "a film's single points in VASP, in r²SCAN+rVV10, r²SCAN, PBEsol and the LDA, with Bader's charges by critic2 (60 atoms): 1,029 s on 16 vCPUs (AMD EPYC).", "a film's one-shot HSE06 single point in VASP, after one in r²SCAN+rVV10 (60 atoms): 1,333 s on 16 vCPUs (AMD EPYC).", "a crystal's single points in VASP, in r²SCAN+rVV10, r²SCAN, PBEsol and the LDA, with Bader's charges by critic2, 2 runs (12 atoms): 211 to 268 s each on 8 vCPUs (AMD EPYC).", "a crystal's one-shot HSE06 single point in VASP, after one in r²SCAN+rVV10, 3 runs (12 atoms): 210 to 269 s each on 8 vCPUs (AMD EPYC).", "a crystal's single points in VASP, in r²SCAN+rVV10, r²SCAN, PBEsol and the LDA, with Bader's charges by critic2 (12 atoms): 322 s on 16 vCPUs (AMD EPYC)."]}